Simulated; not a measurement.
{"series": "Ions by the loss of X from As(NHtBu)X2, in the gas", "what_changes": "the ligand X", "about": "These values are gathered from the members' own records, and the series may have further members that aren't given here. A pair of members is compared in the methods that have both. The methods disagree on it if two put it in opposite orders, each by more than any stated margin, and it's otherwise too close to tell if one is within that margin. Signs are counted likewise. A percentage is null where the mean size is within the margin. Agreement between methods doesn't show that they're right.", "quantities": [{"quantity": "the threshold at 0 K of dissociative attachment, with the electron on what is lost, in eV", "methods_and_checks": ["A threshold is the least energy that an electron has to bring for the parts at rest, with no barrier or resonance calculated, and a negative one means that the step gives out energy. Single points in PySCF, in a triple-zeta basis with diffuse functions (quadruple zeta for CCSD(T)), on ωB97X-D3(BJ) structures, with a shared spin–orbit shift and, unless the value is vertical, zero-point energy. A member may never have been made. Each ion has the lowest form that any start reached. Other isomers weren't searched for, and may lie lower. Thresholds of attachment aren't checked against measurements."], "members": [{"member": "e⁻ + AsH2(NHtBu) → AsH(NHtBu) + H⁻ (X = H)", "ωB97M-V": 2.07, "PBE0-D3(BJ)": 2.15, "r²SCAN-D4": 2.05, "B2GP-PLYP-D3(BJ)": 2.24, "CCSD(T)": 2.14}, {"member": "e⁻ + AsMe2(NHtBu) → AsMe(NHtBu) + CH3⁻ (X = Me)", "ωB97M-V": 2.56, "PBE0-D3(BJ)": 2.61, "r²SCAN-D4": 2.48, "B2GP-PLYP-D3(BJ)": 2.57, "CCSD(T)": 2.56}, {"member": "e⁻ + AsCl2(NHtBu) → AsCl(NHtBu) + Cl⁻ (X = Cl)", "ωB97M-V": -0.25, "PBE0-D3(BJ)": -0.19, "r²SCAN-D4": -0.24, "B2GP-PLYP-D3(BJ)": -0.23, "CCSD(T)": -0.21}], "agreement": {"margin": 0.05, "all methods": {"on_each_member's_sign": {"agree": 3, "disagree": 0}, "on_each_pair's_order": {"agree": 3, "disagree": 0}}, "PBE0-D3(BJ) against ωB97M-V": {"on_each_member's_sign": {"agree": 3, "disagree": 0}, "on_each_pair's_order": {"agree": 3, "disagree": 0}, "mean_difference": 0.0633, "mean_absolute_difference_as_percent_of_the_mean_size": 3.9, "mean_absolute_difference_in_changes_between_members_as_percent_of_their_mean_size": 1.1}, "r²SCAN-D4 against ωB97M-V": {"on_each_member's_sign": {"agree": 3, "disagree": 0}, "on_each_pair's_order": {"agree": 3, "disagree": 0}, "mean_difference": -0.03, "mean_absolute_difference_as_percent_of_the_mean_size": 2.3, "mean_absolute_difference_in_changes_between_members_as_percent_of_their_mean_size": 3.2}, "B2GP-PLYP-D3(BJ) against ωB97M-V": {"on_each_member's_sign": {"agree": 3, "disagree": 0}, "on_each_pair's_order": {"agree": 3, "disagree": 0}, "mean_difference": 0.0667, "mean_absolute_difference_as_percent_of_the_mean_size": 4.1, "mean_absolute_difference_in_changes_between_members_as_percent_of_their_mean_size": 5.7}, "CCSD(T) against ωB97M-V": {"on_each_member's_sign": {"agree": 3, "disagree": 0}, "on_each_pair's_order": {"agree": 3, "disagree": 0}, "mean_difference": 0.0367, "mean_absolute_difference_as_percent_of_the_mean_size": 2.3, "mean_absolute_difference_in_changes_between_members_as_percent_of_their_mean_size": 2.5}}}, {"quantity": "the threshold at 0 K of dissociative ionisation, in eV", "methods_and_checks": ["A threshold is the least energy that an electron has to bring for the parts at rest, with no barrier or resonance calculated, and a negative one means that the step gives out energy. Single points in PySCF, in a triple-zeta basis with diffuse functions (quadruple zeta for CCSD(T)), on ωB97X-D3(BJ) structures, with a shared spin–orbit shift and, unless the value is vertical, zero-point energy. A member may never have been made. Each ion has the lowest form that any start reached. Other isomers weren't searched for, and may lie lower. The check that follows covers only the members that are marked as within it. On 16 measured thresholds of dissociative ionisation (of halomethanes, three hydrides and three carbonyls), ωB97M-V is off by a mean of 0.25 eV (2.1%), which passes the limit of 3% that was set beforehand, as do its trends."], "members": [{"member": "e⁻ + AsH2(NHtBu) → AsH(NHtBu)⁺ + H + 2 e⁻ (X = H)", "ωB97M-V": 9.55, "PBE0-D3(BJ)": 9.49, "r²SCAN-D4": 9.5, "B2GP-PLYP-D3(BJ)": 9.4, "CCSD(T)": 9.53}, {"member": "e⁻ + AsMe2(NHtBu) → AsMe(NHtBu)⁺ + CH3 + 2 e⁻ (X = Me)", "ωB97M-V": 8.92, "PBE0-D3(BJ)": 8.86, "r²SCAN-D4": 8.69, "B2GP-PLYP-D3(BJ)": 8.77, "CCSD(T)": 8.9}, {"member": "e⁻ + AsCl2(NHtBu) → AsCl(NHtBu)⁺ + Cl + 2 e⁻ (X = Cl)", "ωB97M-V": 10.09, "PBE0-D3(BJ)": 10.09, "r²SCAN-D4": 10.07, "B2GP-PLYP-D3(BJ)": 9.96, "CCSD(T)": 10.02}], "agreement": {"margin": 0.05, "all methods": {"on_each_member's_sign": {"agree": 3, "disagree": 0}, "on_each_pair's_order": {"agree": 3, "disagree": 0}}, "PBE0-D3(BJ) against ωB97M-V": {"on_each_member's_sign": {"agree": 3, "disagree": 0}, "on_each_pair's_order": {"agree": 3, "disagree": 0}, "mean_difference": -0.04, "mean_absolute_difference_as_percent_of_the_mean_size": 0.4, "mean_absolute_difference_in_changes_between_members_as_percent_of_their_mean_size": 5.1}, "r²SCAN-D4 against ωB97M-V": {"on_each_member's_sign": {"agree": 3, "disagree": 0}, "on_each_pair's_order": {"agree": 3, "disagree": 0}, "mean_difference": -0.1, "mean_absolute_difference_as_percent_of_the_mean_size": 1.1, "mean_absolute_difference_in_changes_between_members_as_percent_of_their_mean_size": 17.9}, "B2GP-PLYP-D3(BJ) against ωB97M-V": {"on_each_member's_sign": {"agree": 3, "disagree": 0}, "on_each_pair's_order": {"agree": 3, "disagree": 0}, "mean_difference": -0.143, "mean_absolute_difference_as_percent_of_the_mean_size": 1.5, "mean_absolute_difference_in_changes_between_members_as_percent_of_their_mean_size": 1.7}, "CCSD(T) against ωB97M-V": {"on_each_member's_sign": {"agree": 3, "disagree": 0}, "on_each_pair's_order": {"agree": 3, "disagree": 0}, "mean_difference": -0.0367, "mean_absolute_difference_as_percent_of_the_mean_size": 0.4, "mean_absolute_difference_in_changes_between_members_as_percent_of_their_mean_size": 4.3}}}, {"quantity": "the threshold at 0 K of dissociative attachment, with the electron on what remains, in eV", "methods_and_checks": ["A threshold is the least energy that an electron has to bring for the parts at rest, with no barrier or resonance calculated, and a negative one means that the step gives out energy. Single points in PySCF, in a triple-zeta basis with diffuse functions (quadruple zeta for CCSD(T)), on ωB97X-D3(BJ) structures, with a shared spin–orbit shift and, unless the value is vertical, zero-point energy. A member may never have been made. Each ion has the lowest form that any start reached. Other isomers weren't searched for, and may lie lower. Thresholds of attachment aren't checked against measurements."], "members": [{"member": "e⁻ + AsH2(NHtBu) → AsH(NHtBu)⁻ + H (X = H)", "ωB97M-V": 1.95, "PBE0-D3(BJ)": 1.93, "r²SCAN-D4": 1.93, "B2GP-PLYP-D3(BJ)": 1.95, "CCSD(T)": 1.92}, {"member": "e⁻ + AsMe2(NHtBu) → AsMe(NHtBu)⁻ + CH3 (X = Me)", "ωB97M-V": 1.95, "PBE0-D3(BJ)": 1.95, "r²SCAN-D4": 1.76, "B2GP-PLYP-D3(BJ)": 1.92, "CCSD(T)": 1.87}, {"member": "e⁻ + AsCl2(NHtBu) → AsCl(NHtBu)⁻ + Cl (X = Cl)", "ωB97M-V": 1.9, "PBE0-D3(BJ)": 2.0, "r²SCAN-D4": 2.02, "B2GP-PLYP-D3(BJ)": 1.92, "CCSD(T)": 1.84}], "agreement": {"margin": 0.05, "all methods": {"on_each_member's_sign": {"agree": 3, "disagree": 0}, "on_each_pair's_order": {"agree": 0, "disagree": 1, "too_close_to_tell": 2}}, "PBE0-D3(BJ) against ωB97M-V": {"on_each_member's_sign": {"agree": 3, "disagree": 0}, "on_each_pair's_order": {"agree": 0, "disagree": 0, "too_close_to_tell": 3}, "mean_difference": 0.0267, "mean_absolute_difference_as_percent_of_the_mean_size": 2.1, "mean_absolute_difference_in_changes_between_members_as_percent_of_their_mean_size": null}, "r²SCAN-D4 against ωB97M-V": {"on_each_member's_sign": {"agree": 3, "disagree": 0}, "on_each_pair's_order": {"agree": 0, "disagree": 0, "too_close_to_tell": 3}, "mean_difference": -0.03, "mean_absolute_difference_as_percent_of_the_mean_size": 5.7, "mean_absolute_difference_in_changes_between_members_as_percent_of_their_mean_size": null}, "B2GP-PLYP-D3(BJ) against ωB97M-V": {"on_each_member's_sign": {"agree": 3, "disagree": 0}, "on_each_pair's_order": {"agree": 0, "disagree": 0, "too_close_to_tell": 3}, "mean_difference": -0.00333, "mean_absolute_difference_as_percent_of_the_mean_size": 0.9, "mean_absolute_difference_in_changes_between_members_as_percent_of_their_mean_size": null}, "CCSD(T) against ωB97M-V": {"on_each_member's_sign": {"agree": 3, "disagree": 0}, "on_each_pair's_order": {"agree": 0, "disagree": 0, "too_close_to_tell": 3}, "mean_difference": -0.0567, "mean_absolute_difference_as_percent_of_the_mean_size": 2.9, "mean_absolute_difference_in_changes_between_members_as_percent_of_their_mean_size": null}}}]}